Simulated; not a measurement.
{"formula": "La2ZnGa", "space_group": "P4/mmm", "property": "optical response and colour of a metal", "method": {"name": "r²SCAN", "program": "dft", "known_error": "In our tests on 21 metals, its reflectance near 633 nm missed the measured one by 4 percentage points in the median, but by 19 to 28 in copper, TiN and AuAl₂, and in an earlier test by 38 in VN."}, "notes": ["The spectrum is that of independent particles, without local fields or spin–orbit coupling. The free electrons' damping isn't calculated, but taken as 0.1 eV. The transitions between bands are smeared by 0.1 eV, and their lifetimes, which would smooth peaks and dips, are left out.", "A reflectance is a flat surface's at normal incidence, and the colour is that of its mirror reflection in daylight. They and ε are means over polarisations. The film is free-standing and has that mean ε, and the sunlight is AM1.5G. The sphere is far smaller than the wavelength, and a value for a range is a mean over photon energy. The dip is the lowest clear local minimum from 390 to 750 nm, and its place is only rough.", "r²SCAN misplaces the f levels of La, so the transitions from or to them are unreliable.", "The lowest plasmon is taken as the first energy at which ε₁ rises through zero with an ε₂ under 2, or under 5 if that zero is sharp. The strongest peak of energy loss can lie far higher. Over 8 eV ε₁ often grazes zero, so the plasmon can be many eV wide, and another zero could have counted. Its energy hasn't been tested against measurement."], "caution": "The crystal's structure or ground state is in some doubt; see the notes after the results.", "structure": {"cell": {"a": 3.743, "c": 7.631}, "sites": [["La", "2g", 0, 0, 0.2532], ["Zn", "1c", 0.5, 0.5, 0], ["Ga", "1d", 0.5, 0.5, 0.5]], "relaxed_in": "r²SCAN", "starting_structure": "a calculated one from the Alexandria database"}, "values": {"unscreened_plasma_energy_of_free_electrons_eV": 3.52, "least_unscreened_plasma_energy_over_polarisations_eV": 3.34, "polarisation_of_plasmon_and_onset": "along c", "lowest_plasmon_eV": 12.05, "interband_onset_eV": null, "reflectance_percent": {"450 nm": 62, "550 nm": 60, "633 nm": 58, "650 nm": 58}, "permittivity_at_633_nm": {"ε1": -2.7, "ε2": 22}, "dip_in_reflectance": {"wavelength_nm": 620, "reflectance_percent": 58}, "interband_ε2": {"0.5 eV": 34, "0.75 eV": 32, "1 eV": 42, "1.25 eV": 43, "1.5 eV": 32, "2 eV": 22, "3 eV": 10, "5 eV": 6.3}, "plasmonic_quality_−ε1/ε2_at_633_nm": 0.12, "colour_CIELAB": {"L*": 82, "a*": -3, "b*": -2, "C*": 3}, "sunlight_absorbed_by_an_opaque_piece_percent": 38, "daylight_through_a_10_nm_film_percent": 19, "width_of_hyperbolic_range_eV": 0.0, "absorption_of_a_small_sphere_in_water_um2_per_um3": {"400 to 700 nm": 16, "700 to 1350 nm": 4.2}, "mean_interband_ε2_from_800_to_2500_nm": 38}, "ground_state": {"method": "r²SCAN", "program": "dft", "energy_above_hull_meV_per_atom": 41, "magnetic_order": "none"}, "notes_on_the_results": {"notes": ["The free electrons' plasma energy is 3.52 eV (3.3 across c and 3.9 along c). The plasmon is given for light polarised along c, where the crystal conducts best. That polarisation's ε₁ first rises through zero at 0.66 eV, but with an ε₂ of 35 that is too damped to count as a plasmon. The lowest zero that is sharp, or has little loss, is the plasmon at 12.05 eV.", "Up to 8 eV, the mean ε₂ of the transitions between bands has local peaks of 45 at 1.2 eV and 7.0 at 5.2 eV. For light polarised along c, the ε₂ of the transitions between bands is already over 1 at 0.3 eV, the lowest energy that is looked at, so no onset is given. A clear window, in which it stays under 1 just above the plasmon, is looked for only where the plasmon lies under 5 eV.", "The absorption of a small sphere of it in water has no strong, clear peak between 0.5 and 5 eV, but rises to 74 μm² per μm³ by 5 eV. The sphere's plasmon needs ε₁ near −3.5 and a small ε₂.", "From 0.55 eV to 0.66 eV, ε₁ is negative for one polarisation and positive for another, and that is the widest of several such stretches. But to count as hyperbolic it has to be larger in size than ε₂ in both, and no such range is 0.05 eV wide. Within that stretch it comes nearest at 0.61 eV, where ε is 1.3 + 47i across c and −3.7 + 36i along c.", "The remaining notes are on the crystal's structure and ground state.", "Another structure of this formula, one from the Materials Project in space group Fm-3m, lies 16 meV per atom below the crystal."]}, "run_times": {"this_property": ["r²SCAN single point with independent-particle optics (4 atoms, 512 k-points, 79 bands, k·p interpolation between the k-points): 32 s on 4 vCPUs (AMD EPYC)."]}}